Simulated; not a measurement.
{"formula": "YCl3·6H2O", "space_group": "P2/c", "property": "band gap", "method": {"name": "HSE06, without phonons or spin–orbit coupling, but for the values that name the coupling", "program": "dft", "known_error": "In our tests on crystals of molecules or rare-gas atoms, HSE06's gap was 2 to 4.6 eV narrower than our G₀W₀'s and 3.8 narrower than one measured band gap, though 0.3 above one edge of absorption."}, "structure": {"cell": {"a": 7.776, "b": 6.395, "c": 11.876, "beta": 127.18}, "sites": [["Y", "2e", 0, 0.1573, 0.25], ["O", "4g", 0.0531, 0.4222, 0.1398], ["O", "4g", 0.2654, 0.0517, 0.2227], ["O", "4g", 0.3315, 0.308, 0.4359], ["H", "4g", 0.0329, 0.4492, 0.8903], ["H", "4g", 0.1992, 0.4683, 0.1786], ["H", "4g", 0.2474, 0.0911, 0.1363], ["H", "4g", 0.3267, 0.0885, 0.7449], ["H", "4g", 0.37, 0.3437, 0.5285], ["H", "4g", 0.4647, 0.2537, 0.4557], ["Cl", "2f", 0.5, 0.621, 0.25], ["Cl", "4g", 0.2029, 0.163, 0.9441]], "relaxed_in": "r²SCAN+rVV10", "starting_structure": "a calculated one from the Materials Project"}, "values": {"band_gap_eV": 7.05, "gap_type": "direct", "valence_top_at": "Γ", "conduction_bottom_at": "Γ", "least_direct_gap_eV": 7.05, "band_gap_with_spin_orbit_eV": 7.05}, "ground_state": {"method": "r²SCAN+rVV10", "program": "dft", "energy_above_hull_meV_per_atom": 0, "band_gap_eV": 6.06, "magnetic_order": "none"}, "notes_on_the_results": {"notes": ["Spin–orbit coupling doesn't change the gap in r²SCAN on this structure, and so is taken not to change HSE06's."]}, "run_times": {"this_property": ["HSE06 single point with band energies (44 atoms, 18 k-points, bands at 7 k-points): 23 s on 16 vCPUs (AMD EPYC).", "r²SCAN single point (44 atoms, 24 k-points): 13 s on 4 vCPUs (AMD EPYC).", "r²SCAN single point (44 atoms, 90 k-points): 11 s on 16 vCPUs (AMD EPYC).", "r²SCAN single point with band energies, 2 runs (44 atoms, 24 k-points): 6 s (bands at 25 k-points) and 16 s (bands at 73 k-points) on 16 vCPUs (AMD EPYC).", "r²SCAN+SOC single point with band energies (44 atoms, 24 k-points, with a search for the band edges over many further k-points): 20 s on 16 vCPUs (AMD EPYC).", "Together these used 21 vCPU-minutes.", "Of these, the runs added for a study of the band edges with spin–orbit coupling (methods run: r²SCAN, r²SCAN+SOC) used 15 vCPU-minutes.", "A calculation may also rest on runs that weren't added for it."]}}